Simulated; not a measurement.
{"material": "amorphous SiO₂/largely crystalline HfO₂ with an oxide layer of 50% In and 50% Sn", "family": "dipole layers between amorphous silica and largely crystalline hafnia", "design": {"dopant": "Sn", "codopant": "In", "share": 50}, "added_cations_1e14_per_cm2": {"In": 3.63, "Sn": 3.63}, "method": "Learned potentials made this structure. NEP89 quenched the two films, and PET-MAD relaxed them, and then, with every mass set to 25 u, melted the middle of the stack at 5000 K, held it at 3200 K for 4.5 ps, cooled it to 1400 K in 9 ps and then to 100 K, and relaxed it. r²SCAN at 500 eV (PAW, Γ point, dipole correction) then relaxed it for up to 12 steps, towards 0.12 eV/Å. Atoms tagged 0 stayed where the potentials put them, and those tagged 2 moved as one body. The undoped stacks' and crystalline oxides' values were calculated beforehand in the DFT code, with the same PAW files. A threshold shift is the vacuum step of a blank, which is the same stack with a layer of HfO₂, less this stack's.", "check_against_measurements": "This method missed its check: for six elements, differences between mean shifts were 0.32 V off, where 0.25 was allowed and predicting no change gives 0.44. That supports a large change's direction, and not its size. The other quantities are unchecked. No measured shift was compared for In. No measured shift was compared for Sn.", "limits": "There is no silicon channel, gate metal or fixed charge, and the layer was put at the interface by hand. The potentials have no explicit long-range electrostatics. PET-MAD's energies favour large dipoles more than r²SCAN's do, so it probably exaggerates differences between layers. The slab's free faces can set its gap. The melt's height is fixed by an assumed volume for each oxide, which the added thickness mostly repeats.", "note": "This is one small glass. Its step scatters from glass to glass by 0.6 to 1.2 V, depending on the layer, so only the mean of many is a prediction. A state's shares are as the DFT code divides it among the atoms, and another division would give other shares.", "zero_of_the_shifts": "The blank only adds HfO₂ to HfO₂, which should shift nothing, yet its vacuum step lies 0.26 ± 0.05 V from that of the stack with no layer, for an unknown cause. So the zero of these shifts is unsure by about that much, and those from the blank were mostly more negative than the measured ones. This layer's mean shift is negative from the blank and positive from the stack with no layer, so the calculation doesn't show which way it moves a threshold.", "threshold_shift_of_all_cells_V": {"mean": -0.106, "standard_error": 0.069, "cells": 125, "mean_from_the_stack_with_no_layer": 0.149}, "r2SCAN": {"vacuum_step_hafnia_less_silica_eV": -1.235, "slab_gap_eV": 2.254, "highest_filled_state_shares": {"O": 0.96, "Si": 0.0, "Hf": 0.04, "Sn": 0.0, "In": 0.0}, "lowest_empty_state_shares": {"O": 0.57, "Si": 0.03, "Hf": 0.05, "Sn": 0.24, "In": 0.12}, "threshold_shift_V": 0.18, "largest_force_left_eV_per_angstrom": 0.064, "dopants": {"In": {"effective_coordination_number": 3.81, "oxygen_bond_angstrom": 2.067, "share_of_its_oxygens_on_Si": 0.4, "share_of_its_oxygens_on_Hf": 0.67}, "Sn": {"effective_coordination_number": 4.46, "oxygen_bond_angstrom": 2.003, "share_of_its_oxygens_on_Si": 0.13, "share_of_its_oxygens_on_Hf": 0.67}}, "Si_O_Si_bridges": 41, "oxygens_on_one_Si": 14, "O_O_bonds": 0}, "structure_from_the_learned_potentials": {"cell_angstrom": [10.5, 10.5, 29.0], "elements": "O Si O O O Si Si Si Si O O Si O O Si O O Si O O O Si O O O O O Si Si Si O O O O O Si O Si O Si O O O Si Si O O O Si Si O O Si O Si O O O O O O Si O O Si O O O O O O Si Hf O O Hf O Hf O Hf O O Hf O Hf O O O O O Hf Hf Hf O O Hf O O O Hf O Hf O Hf O O O O Hf Hf Hf Hf O Hf O O O Hf O O O O O Hf O Hf O O O O Hf O O O O Hf O O O O O Hf O O O O O O Sn In Sn In In O O O O O O O In Sn Sn O O O", "tags": "0001011010000111101011011110001101000101110000011001111010000110010101112222112111222211111122212211222211112211122221122121221111122111212222111111111111111111111111", "positions_angstrom": [[9.705, 2.914, 5.144], [5.353, 4.503, 6.555], [2.316, 9.972, 5.668], [8.322, 4.126, 11.598], [0.91, 6.389, 7.484], [0.321, 5.687, 13.012], [6.006, 0.121, 11.399], [0.956, 6.766, 5.885], [2.16, 7.207, 11.568], [6.154, 0.969, 7.75], [7.594, 1.298, 5.582], [10.492, 2.656, 8.294], [0.578, 3.699, 7.198], [8.205, 8.414, 10.264], [4.914, 2.676, 10.474], [1.714, 7.258, 9.983], [1.988, 10.186, 10.167], [9.18, 1.547, 5.92], [5.442, 10.119, 9.94], [6.654, 5.392, 6.175], [4.17, 4.014, 10.828], [5.433, 2.352, 14.339], [1.204, 1.643, 8.672], [5.64, 2.034, 15.932], [9.369, 5.992, 13.626], [6.729, 9.444, 15.155], [0.297, 4.928, 11.553], [7.882, 5.614, 7.181], [3.874, 9.891, 6.205], [2.011, 6.292, 8.67], [0.933, 7.159, 12.656], [6.554, 6.168, 9.935], [5.508, 2.968, 6.038], [2.851, 5.753, 11.838], [10.183, 0.298, 5.571], [0.75, 9.684, 6.134], [4.953, 0.424, 5.502], [7.958, 6.983, 9.511], [9.308, 1.839, 7.519], [2.589, 4.404, 10.961], [9.85, 10.497, 9.754], [6.37, 3.263, 10.121], [0.666, 5.363, 5.062], [6.073, 1.426, 6.184], [3.725, 6.947, 6.367], [9.153, 5.271, 6.336], [5.13, 4.514, 8.176], [2.125, 4.812, 9.424], [9.502, 4.583, 10.629], [10.303, 4.247, 5.877], [4.221, 5.457, 5.91], [9.944, 3.422, 9.597], [0.88, 0.1, 9.114], [9.796, 9.683, 12.197], [6.339, 4.659, 9.279], [3.804, 10.355, 7.769], [7.609, 0.24, 11.276], [2.442, 7.147, 5.431], [4.506, 8.368, 6.13], [0.769, 9.697, 7.767], [0.193, 8.203, 5.668], [10.416, 0.212, 13.305], [10.209, 9.98, 14.775], [7.91, 7.113, 7.831], [4.909, 0.551, 8.719], [3.2, 8.327, 12.028], [7.689, 4.542, 8.402], [4.204, 1.892, 9.267], [3.37, 6.848, 7.964], [5.706, 3.925, 13.91], [9.198, 6.034, 9.937], [8.896, 9.794, 10.831], [0.856, 6.577, 23.5], [0.848, 2.575, 21.932], [0.856, 5.1, 22.116], [4.354, 1.323, 23.512], [9.835, 1.293, 20.047], [8.384, 9.655, 16.139], [2.605, 5.426, 23.932], [0.781, 10.198, 19.603], [9.65, 3.985, 20.276], [7.896, 9.148, 17.958], [6.103, 3.986, 22.406], [6.106, 0.174, 23.938], [0.852, 1.32, 23.511], [7.852, 10.353, 22.117], [0.636, 3.841, 17.931], [3.302, 2.76, 17.825], [3.289, 4.317, 15.422], [1.066, 4.618, 13.975], [9.587, 3.012, 16.488], [5.465, 6.299, 18.051], [7.854, 6.576, 23.502], [4.35, 7.824, 21.924], [0.854, 10.355, 22.11], [1.966, 2.824, 13.831], [2.602, 2.616, 23.886], [7.849, 2.576, 21.926], [6.608, 6.602, 13.924], [0.892, 0.338, 16.325], [6.106, 7.866, 23.879], [7.853, 1.324, 23.51], [4.355, 10.351, 22.123], [2.604, 3.984, 22.41], [1.557, 0.582, 13.252], [6.202, 5.673, 16.305], [2.57, 3.776, 20.26], [0.895, 2.289, 15.564], [6.104, 9.238, 22.407], [9.603, 9.24, 22.396], [8.163, 5.846, 15.113], [4.136, 1.252, 16.887], [9.01, 7.669, 15.882], [4.354, 6.571, 23.507], [2.598, 7.869, 23.877], [9.596, 2.62, 23.888], [7.85, 7.826, 21.917], [0.857, 2.698, 19.724], [4.661, 0.683, 18.703], [9.605, 5.431, 23.93], [4.353, 5.1, 22.117], [4.871, 8.079, 17.954], [9.604, 7.871, 23.867], [4.015, 2.386, 19.845], [4.35, 2.572, 21.927], [2.602, 9.237, 22.402], [6.273, 9.146, 20.295], [3.838, 1.999, 14.089], [1.664, 6.398, 16.831], [7.111, 6.218, 19.261], [8.75, 5.053, 18.864], [9.605, 0.176, 23.928], [6.104, 5.424, 23.93], [9.609, 9.209, 20.281], [8.482, 3.772, 14.989], [7.982, 8.224, 19.695], [2.599, 0.174, 23.931], [2.283, 1.238, 20.135], [7.853, 5.103, 22.114], [0.856, 7.825, 21.913], [6.101, 2.617, 23.881], [9.602, 3.988, 22.411], [8.323, 3.192, 18.094], [9.62, 6.878, 18.99], [5.377, 9.646, 12.529], [4.104, 7.299, 14.645], [0.378, 9.201, 17.594], [3.904, 5.262, 18.337], [2.413, 4.587, 17.233], [7.926, 2.076, 19.873], [5.633, 8.339, 13.978], [2.93, 10.301, 11.914], [8.147, 2.819, 13.086], [5.055, 1.474, 11.592], [0.902, 1.158, 18.125], [6.628, 1.568, 13.581], [2.434, 9.141, 20.151], [9.244, 5.318, 16.875], [2.106, 3.109, 11.848], [9.853, 1.71, 13.211], [4.362, 9.243, 19.532], [10.474, 7.225, 17.222], [4.835, 5.462, 14.764], [6.023, 2.963, 19.99], [2.815, 0.021, 16.145], [9.121, 1.048, 16.484]]}, "structure_after_r2SCAN": {"cell_angstrom": [10.5, 10.5, 29.0], "elements": "O Si O O O Si Si Si Si O O Si O O Si O O Si O O O Si O O O O O Si Si Si O O O O O Si O Si O Si O O O Si Si O O O Si Si O O Si O Si O O O O O O Si O O Si O O O O O O Si Hf O O Hf O Hf O Hf O O Hf O Hf O O O O O Hf Hf Hf O O Hf O O O Hf O Hf O Hf O O O O Hf Hf Hf Hf O Hf O O O Hf O O O O O Hf O Hf O O O O Hf O O O O Hf O O O O O Hf O O O O O O Sn In Sn In In O O O O O O O In Sn Sn O O O", "tags": "0001011010000111101011011110001101000101110000011001111010000110010101112222112111222211111122212211222211112211122221122121221111122111212222111111111111111111111111", "positions_angstrom": [[9.705, 2.914, 5.144], [5.353, 4.503, 6.555], [2.316, 9.972, 5.668], [8.299, 4.208, 11.536], [0.91, 6.389, 7.484], [0.249, 5.768, 12.972], [5.961, 0.157, 11.389], [0.956, 6.766, 5.885], [2.164, 7.265, 11.566], [6.154, 0.969, 7.75], [7.594, 1.298, 5.582], [10.492, 2.656, 8.294], [0.578, 3.699, 7.198], [8.136, 8.454, 10.242], [4.85, 2.696, 10.444], [1.732, 7.274, 9.978], [1.928, 10.188, 10.196], [9.18, 1.547, 5.92], [5.414, 10.118, 9.939], [6.654, 5.392, 6.175], [4.101, 4.01, 10.841], [5.298, 2.397, 14.227], [1.204, 1.643, 8.672], [5.501, 2.122, 15.823], [9.29, 6.114, 13.547], [6.516, 9.509, 15.147], [0.28, 5.016, 11.509], [7.882, 5.614, 7.181], [3.874, 9.891, 6.205], [2.011, 6.292, 8.67], [0.926, 7.214, 12.643], [6.545, 6.175, 9.927], [5.508, 2.968, 6.038], [2.847, 5.796, 11.84], [10.183, 0.298, 5.571], [0.75, 9.684, 6.134], [4.953, 0.424, 5.502], [7.934, 7.012, 9.499], [9.308, 1.839, 7.519], [2.535, 4.446, 10.965], [9.807, 10.521, 9.712], [6.322, 3.283, 10.151], [0.666, 5.363, 5.062], [6.073, 1.426, 6.184], [3.725, 6.947, 6.367], [9.153, 5.271, 6.336], [5.13, 4.514, 8.176], [2.102, 4.826, 9.419], [9.499, 4.638, 10.582], [10.303, 4.247, 5.877], [4.221, 5.457, 5.91], [9.952, 3.45, 9.585], [0.854, 0.104, 9.11], [9.704, 9.718, 12.158], [6.338, 4.664, 9.28], [3.804, 10.355, 7.769], [7.559, 0.309, 11.226], [2.442, 7.147, 5.431], [4.506, 8.368, 6.13], [0.769, 9.697, 7.767], [0.193, 8.203, 5.668], [10.32, 0.262, 13.247], [10.064, 10.064, 14.718], [7.91, 7.113, 7.831], [4.909, 0.551, 8.719], [3.17, 8.416, 12.042], [7.689, 4.542, 8.402], [4.193, 1.909, 9.214], [3.37, 6.848, 7.964], [5.534, 3.97, 13.777], [9.198, 6.089, 9.898], [8.832, 9.838, 10.781], [0.629, 6.694, 23.397], [0.621, 2.692, 21.829], [0.629, 5.218, 22.013], [4.127, 1.44, 23.409], [9.618, 1.402, 19.963], [8.209, 9.752, 16.068], [2.378, 5.544, 23.829], [0.559, 10.293, 19.533], [9.434, 4.1, 20.17], [7.714, 9.263, 17.875], [5.876, 4.104, 22.303], [5.879, 0.292, 23.835], [0.625, 1.437, 23.409], [7.625, 10.471, 22.015], [0.445, 3.922, 17.821], [3.136, 2.851, 17.717], [3.142, 4.349, 15.326], [0.93, 4.66, 13.934], [9.412, 3.097, 16.386], [5.285, 6.393, 17.91], [7.627, 6.693, 23.4], [4.124, 7.941, 21.821], [0.627, 10.472, 22.007], [1.821, 2.862, 13.785], [2.376, 2.734, 23.783], [7.622, 2.694, 21.823], [6.468, 6.67, 13.796], [0.748, 0.415, 16.263], [5.879, 7.984, 23.777], [7.626, 1.442, 23.407], [4.128, 10.469, 22.02], [2.377, 4.102, 22.307], [1.455, 0.618, 13.218], [6.048, 5.739, 16.185], [2.352, 3.886, 20.143], [0.738, 2.358, 15.506], [5.877, 9.355, 22.305], [9.376, 9.358, 22.293], [8.028, 5.933, 14.986], [4.01, 1.343, 16.818], [8.825, 7.768, 15.785], [4.128, 6.688, 23.404], [2.371, 7.986, 23.774], [9.369, 2.738, 23.785], [7.623, 7.943, 21.814], [0.643, 2.796, 19.632], [4.482, 0.783, 18.646], [9.378, 5.549, 23.827], [4.126, 5.217, 22.014], [4.707, 8.179, 17.826], [9.377, 7.989, 23.764], [3.8, 2.487, 19.766], [4.124, 2.69, 21.824], [2.376, 9.355, 22.299], [6.055, 9.242, 20.19], [3.714, 2.006, 13.964], [1.449, 6.452, 16.703], [6.907, 6.319, 19.145], [8.544, 5.156, 18.756], [9.378, 0.294, 23.825], [5.877, 5.542, 23.828], [9.381, 9.305, 20.183], [8.339, 3.863, 14.861], [7.761, 8.317, 19.604], [2.372, 0.292, 23.828], [2.073, 1.347, 20.054], [7.626, 5.221, 22.012], [0.629, 7.943, 21.81], [5.874, 2.735, 23.778], [9.375, 4.106, 22.308], [8.137, 3.292, 17.979], [9.423, 6.971, 18.876], [5.353, 9.694, 12.522], [3.962, 7.329, 14.63], [0.188, 9.276, 17.499], [3.702, 5.392, 18.193], [2.225, 4.658, 17.124], [7.705, 2.197, 19.773], [5.474, 8.377, 13.958], [2.915, 10.412, 11.909], [8.059, 2.865, 12.98], [4.934, 1.467, 11.547], [0.705, 1.235, 18.051], [6.52, 1.638, 13.475], [2.216, 9.244, 20.042], [9.059, 5.41, 16.763], [2.0, 3.157, 11.816], [9.781, 1.773, 13.116], [4.145, 9.309, 19.423], [10.289, 7.312, 17.117], [4.681, 5.489, 14.658], [5.807, 3.124, 19.906], [2.675, 0.135, 16.092], [8.948, 1.143, 16.384]]}, "run_times": ["melt and quench of 2 cells with the learned potential PET-MAD, 64 runs (166 atoms): 2,500 to 6,075 s each on 4 vCPUs (AMD EPYC, Intel Xeon).", "r²SCAN relaxation, 127 runs (166 atoms): 131 to 1,155 s each on 16 vCPUs (AMD EPYC, Intel Xeon).", "HSE06 single point, 4 runs (166 atoms): 437 to 1,219 s each on 16 vCPUs (AMD EPYC, Intel Xeon)."]}